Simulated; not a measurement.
{"formula": "Ba4InGe", "space_group": "P-1", "property": "electric field gradients and quadrupole couplings", "method": {"name": "r²SCAN", "program": "dft", "known_error": "These runs use the DFT code's usual PAW data, as the ground state did."}, "notes": ["The gradients are for atoms at rest. Vzz is the tensor's principal value of largest size. A coupling is the size of eQVzz/h, for the isotope's tabulated quadrupole moment Q (Stone, IAEA, INDC(NDS)-0833, 2021). A site's number counts its element's sites in the structure's order.", "Spin–orbit coupling is left out, which can move the gradients at and beside In. In our tests it moved some heavy elements' by next to nothing, and Bi's in Bi₂Se₃ by over half.", "The gradients are those of the magnetic state, whose order, uneven filling of the orbitals or slight distortion can give a site a gradient or an asymmetry that the structure's symmetry forbids. Where it makes a site's atoms differ, the largest is given. An NQR line leaves out the hyperfine field of that order, which would split it."], "caution": "Some of these results are doubtful; see the notes after them.", "structure": {"cell": {"a": 7.032, "b": 8.862, "c": 9.656, "alpha": 113.39, "beta": 102.43, "gamma": 96.9}, "sites": [["Ba", "2i", 0.0315, 0.2737, 0.4607], ["Ba", "2i", 0.0961, 0.2176, 0.8553], ["Ba", "2i", 0.3951, 0.6143, 0.2623], ["Ba", "2i", 0.438, 0.0802, 0.2109], ["In", "2i", 0.2087, 0.6422, 0.8698], ["Ge", "2i", 0.3077, 0.9957, 0.4935]], "relaxed_in": "r²SCAN", "starting_structure": "a calculated one from the Alexandria database"}, "values": {"sites": {"Ba1": {"Vzz_1e21_V_per_m2": 3.37, "asymmetry": 0.85, "isotope": "137Ba", "quadrupole_coupling_size_MHz": 19.2, "highest_NQR_line_MHz": 10.7}, "Ba2": {"Vzz_1e21_V_per_m2": -4.77, "asymmetry": 0.24, "isotope": "137Ba", "quadrupole_coupling_size_MHz": 27.2, "highest_NQR_line_MHz": 13.7}, "Ba3": {"Vzz_1e21_V_per_m2": -4.77, "asymmetry": 0.86, "isotope": "137Ba", "quadrupole_coupling_size_MHz": 27.2, "highest_NQR_line_MHz": 15.2}, "Ba4": {"Vzz_1e21_V_per_m2": 10.1, "asymmetry": 0.83, "isotope": "137Ba", "quadrupole_coupling_size_MHz": 57.5, "highest_NQR_line_MHz": 31.9}, "In": {"Vzz_1e21_V_per_m2": -6.19, "asymmetry": 0.88, "Vzz_axis": "towards a neighbouring Ba", "isotope": "115In", "quadrupole_coupling_size_MHz": 116, "highest_NQR_line_MHz": 18.0}, "Ge": {"Vzz_1e21_V_per_m2": 11.7, "asymmetry": 0.31, "isotope": "73Ge", "quadrupole_coupling_size_MHz": 55.3, "highest_NQR_line_MHz": 9.15}}}, "ground_state": {"method": "r²SCAN", "program": "dft", "energy_above_hull_meV_per_atom": 52, "magnetic_order": "ferrimagnetic", "kind_of_order_is_decided_in_this_method": false}, "notes_on_the_results": {"notes": ["At Ba1, Ba2, Ba3, Ba4 and Ge, a coarser mesh of k-points may change the gradient by up to a quarter, or by 0.04 × 10²¹ V/m² where it is small.", "Where the asymmetry is near 1, Vzz's sign and axis say little.", "The remaining notes are on the crystal's structure and ground state.", "The crystal's relaxation began in space group C2/c with 12 atoms in the primitive cell, and didn't keep that symmetry.", "DFT often gives a metal weak moments that the real one lacks, so this one's may not be real."]}, "run_times": {"this_property": ["r²SCAN single point with electric field gradients (24 atoms, 210 k-points, spin-polarised): 2.0 min on 60 vCPUs (Intel Xeon).", "r²SCAN single point with electric field gradients on a coarser k-mesh as a check (24 atoms, 100 k-points, spin-polarised): 7.3 min on 16 vCPUs (Intel Xeon).", "Together these used 4.0 vCPU-hours."]}}